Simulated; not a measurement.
{"formula": "PbIn2PuO8", "space_group": "Cmmm", "property": "band gap", "method": {"name": "HSE06, without phonons or spin–orbit coupling", "program": "dft", "known_error": "We have no test on such magnets, and in our tests on four magnetic dioxides of actinides HSE06 missed the measured gap by 0.3 eV on average."}, "notes": ["Whether the gap is direct is judged in the zone of the magnetic cell, which is twice as large as the crystal's primitive cell and folds its bands.", "Spin–orbit coupling, which is left out, splits a partly filled f shell, and may change this gap markedly.", "The remaining notes are on the crystal's structure and ground state.", "A partly filled 5f shell has several states in r²SCAN, and a calculation can end in one that is up to 0.1 eV per atom above the lowest, with another gap and another ranking of the magnetic orders.", "r²SCAN puts the filled 5f levels of plutonium too high and the empty ones too low, so the real gap may be much wider than r²SCAN's, as it was by 1.5 to 2 eV in our tests of three dioxides.", "r²SCAN can choose the wrong magnetic order, or give one to a crystal that really has none."], "caution": "The crystal's structure or ground state is in some doubt; see the notes after the results.", "structure": {"cell": {"a": 6.817, "b": 7.044, "c": 6.765}, "sites": [["Pb", "2a", 0, 0, 0], ["In", "4l", 0, 0.5, 0.2486], ["Pu", "2d", 0, 0, 0.5], ["O", "4g", 0.305, 0, 0], ["O", "4h", 0.3002, 0, 0.5], ["O", "8n", 0, 0.192, 0.2658]], "relaxed_in": "r²SCAN", "starting_structure": "a calculated one from the Alexandria database"}, "values": {"band_gap_eV": 1.9, "gap_type": "indirect", "least_direct_gap_eV": 2.04, "band_gap_with_spin_orbit_eV": null}, "ground_state": {"method": "r²SCAN", "program": "dft", "energy_above_hull_meV_per_atom": 70, "band_gap_eV": 0.48, "band_gap_with_spin_orbit_eV": 0.42, "magnetic_order": "antiferromagnetic"}, "notes_on_the_results": {"notes": ["HSE06 with spin–orbit coupling isn't set up here for magnets. The change that the coupling makes in r²SCAN would leave a gap of 1.84 eV, but what it does to this partly filled shell there needn't hold in HSE06.", "The remaining notes are on the crystal's structure and ground state.", "The ground state's moments on plutonium are the spins alone, without the orbital moments that spin–orbit coupling brings. The real moments on plutonium, and their order, may be quite different, or they may vanish."]}, "run_times": {"this_property": ["HSE06 single point with band energies, 2 runs (24 atoms, 30 k-points, bands at 8 k-points, spin-polarised): 11 to 13 min each on 16 vCPUs (Intel Xeon).", "PBEsol+U single point, 2 runs (24 atoms, 12 k-points, spin-polarised): 16 to 25 s each on 4 vCPUs (Intel Xeon).", "PBEsol+U search for the lowest filling of the orbitals (24 atoms, 12 k-points, spin-polarised, light settings): 3.4 min on 4 vCPUs (Intel Xeon).", "Together these used 6.5 vCPU-hours."]}}